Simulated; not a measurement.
{"formula": "TlSn2SbO8", "space_group": "Cmmm", "property": "orbital make-up of the electronic states", "method": {"name": "r²SCAN, with Löwdin's projections of the states", "program": "our DFT code", "known_error": "In our tests on 61 crystals, our DFT code and VASP agreed within 0.05 eV on a centre and 1 point on a share nine times in ten, but another choice of orbitals often changes a share by 10 to 60% of itself, and typically moves a centre by 0.1 eV, or by 0.3 for an early metal's d and 0.7 for a metal's p."}, "notes": ["Our DFT code projects the states on free atoms' orbitals, made orthogonal by Löwdin's method, and our own script averages over energy, so counts and shares are approximate.", "A shell's centre is the mean energy of the middle 80% of its filled states, over all its element's atoms, and its marks are the means around their 10% and 90% points. Its count includes its share of the bonds, so a formally empty shell has one too.", "What a shell has below the lowest energy that is counted, as in the 2s bands of N, O and F, is left out, so its count can be short.", "Energies are from the valence-band top, and states are counted down to −12 eV, or −17 for Tl 6s, Sn 5s and Sb 5s. A shell may have gaps between its marks, so its centre is a mean and needn't be a level. Weight in a distant band can pull a mark far out, and the centre too.", "The shares of the highest filled and the lowest empty state are means over any states that are degenerate with them. Those within 0.3 eV can differ, since a flatter band nearby can outweigh that state.", "The rest of the states lies in shells that aren't named, such as most elements' outer s, or in no orbital, as between the atoms.", "These states are calculated without spin–orbit coupling, which would split Sb 5p, Sn 5p and Tl 6p.", "The remaining notes are on the crystal's structure and ground state.", "The gap of an oxide of Zn, Cd, In or tetravalent Sn in r²SCAN is often half the real one."], "values": {"filled_shells": {"Tl 6s": {"electrons_per_atom": 0.7, "centre_eV": -5.67, "lower_mark_eV": -7.1, "upper_mark_eV": -3.5}, "Tl 6p": {"electrons_per_atom": 0.7, "centre_eV": -3.15, "lower_mark_eV": -5.0, "upper_mark_eV": -1.7}, "Sn 5s": {"electrons_per_atom": 0.6, "centre_eV": -6.64, "lower_mark_eV": -8.6, "upper_mark_eV": -4.2}, "Sn 5p": {"electrons_per_atom": 0.9, "centre_eV": -3.98, "lower_mark_eV": -6.4, "upper_mark_eV": -2.3}, "Sb 5s": {"electrons_per_atom": 0.7, "centre_eV": -8.32, "lower_mark_eV": -9.4, "upper_mark_eV": -5.8}, "Sb 5p": {"electrons_per_atom": 1.1, "centre_eV": -4.82, "lower_mark_eV": -6.9, "upper_mark_eV": -2.9}, "O 2p": {"electrons_per_atom": 5.0, "centre_eV": -2.52, "lower_mark_eV": -6.2, "upper_mark_eV": -0.7}}, "shares_within_0.3_eV_of_the_valence_band_top_percent": {"O 2p": 91, "Tl 6s": 1, "the rest": 7}, "shares_within_0.3_eV_of_the_conduction_band_bottom_percent": {"Sn 5s": 30, "Tl 6s": 18, "Sb 5s": 14, "O 2p": 10, "Sn 5p": 1, "Tl 6p": 1, "the rest": 27}, "shares_of_the_highest_filled_state_percent": {"O 2p": 89, "Tl 6s": 1, "the rest": 9}, "shares_of_the_lowest_empty_state_percent": {"Sn 5s": 33, "Tl 6s": 20, "Sb 5s": 15, "O 2p": 4, "the rest": 29}}, "structure": {"cell": {"a": 6.75, "b": 6.786, "c": 6.541}, "sites": [["Tl", "2a", 0, 0, 0], ["Sn", "4l", 0, 0.5, 0.253], ["Sb", "2d", 0, 0, 0.5], ["O", "4i", 0, 0.3179, 0], ["O", "4j", 0, 0.2997, 0.5], ["O", "8o", 0.197, 0, 0.2774]], "relaxed_in": "r²SCAN", "starting_structure": "a calculated one from the Alexandria database"}, "ground_state": {"method": "r²SCAN", "program": "our DFT code", "energy_above_hull_meV_per_atom": 27, "magnetic_order": "none"}, "run_times": {"this_property": ["Our DFT code, r²SCAN single point with density of states (12 atoms, 180 k-points, 1,296-point k-mesh for the density of states): 8 s on 16 vCPUs (AMD EPYC)."]}}